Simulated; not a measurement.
{"step": "N(CH3)2* → CH3NCH2* + H*", "face": "IrAl(110)", "about": "Part of a network of reactions for the thermal atomic layer deposition of IrAl on itself. The slab was cut from the crystal at rev-vdW-DF2's lattice (a = 3.006 Å), and is 6.5 Å thick, with its lowest 50% of atoms held and Al and Ir outermost. In rev-vdW-DF2 it had the lowest surface energy, by only 1 to 3%, of 8 endings of 5 low-index faces that aren't polar, each in its smallest cell, at chemical potentials midway between those of the film's equilibria with its two neighbouring solids. In rev-vdW-DF2's tests of this slab with Cl, CO and an adatom, a finer k-mesh than the energies' moved an energy of adsorption by up to 0.04 eV (2.2%), a wider cell (where the site was the same) by 0.02 eV (1.0%), and more held layers by 0.08 eV (4.1%), where the percentages are of those energies' mean size.", "method": "Plane-wave PAW DFT in our DFT code. rev-vdW-DF2 made the structures and vibrations, from starts that learned potentials proposed, and r²SCAN+rVV10, optB88-vdW and RPBE are single points on those structures. optB88-vdW is close kin to rev-vdW-DF2, so their agreement shows little, and RPBE has no dispersion, so it binds large fragments too weakly. A star marks what is adsorbed. Each fragment is alone in its cell on a clean face, where a film that grows is crowded and rough. Energies are electronic, with no zero-point energy unless they say so. The slab is Al32Ir32, with its lowest 32 atoms held, in a cell of 1.02 nm² by 22.5 Å, with a dipole correction. Its k-mesh is 2×2 shifted for structures and 3×3 for energies, which are extrapolated from a Gaussian smearing of 0.2 eV. Each energy had a search for lower electronic states. rev-vdW-DF2's also tested for a magnet, and the other methods have spin only where it found one. Wavenumbers are with the slab held still, so by the reduced mass the stretch of a bond to one of its atoms is too low, by up to about half where that atom is much the lighter. Reactants and products are each at their lowest found, and apart, from runs that aren't among those timed here. Atoms count as bonded within 1.22 times the sum of their covalent radii plus 0.1 Å, and hollows of different stacking aren't told apart.", "search": "The learned potential PET-MAD began 18 scans and 40 guesses with the bonds half made, and refined the lowest, which it also tried at 24 other places. Another learned potential climbed from 32 copies of the lowest tops. DFT tried 1 of the lowest paths, and a lower one may exist. Moves between sites and conformers are taken to be faster than the step. One calculator jumped between all these structures, which is the likely cause of any warning on its trajectory's energy.", "known_errors": ["Against 15 barriers of small molecules on Ru, Rh, Ir and NiAl, derived from measurements (three are those of functionals that match molecular beams, one of them RPBE), the mean absolute error was 0.41 eV (46% of the mean size) in rev-vdW-DF2, 0.50 (55%) in r²SCAN+rVV10, 0.35 (39%) in optB88-vdW and 0.16 (18%) in RPBE. On average rev-vdW-DF2 put the 7 from the gas 0.56 eV (77%) too low, the 5 splittings on the surface 0.29 eV (31%) too low and the 3 recombinations 0.28 eV (22%) too high. In rev-vdW-DF2, 29 differences between them of over 0.2 eV (0.87 on average) were 58% off, and 86% had the right sign. So rev-vdW-DF2 missed our pass mark (0.2 eV and 25%, with differences under 50% off and 85% right in sign). RPBE met it. Trends between faces are barely tested. No measured case had a halogen, a precursor or a large ligand, or was on Mo or a silicide.", "A random 162 steps were searched again on PET-MAD alone, about three times as hard and from another seed. In rev-vdW-DF2 its top was over 0.1 eV lower (about 14% of a typical barrier) in 24, and that much higher in 11. Only 10 of the lower ones were converged saddles that lead to the products, and those were at most 0.5 eV lower.", "As a test of the program alone, VASP made r²SCAN+rVV10 single points on the same structures for 1099 steps of smaller fragments without spin. Its barriers differed from our DFT code's by a mean 0.004 eV (0.6% of their mean size), and by at most 0.03."], "outcome": "The top is a saddle that was converged on DFT's forces, with a negative curvature along its mode. DFT relaxations from its two sides gave the structures before and after it. Those could stop at 0.05 eV/Å, so either may be a shelf and no true minimum.", "top_above_the_reactants_eV": {"rev-vdW-DF2": 0.39, "r²SCAN+rVV10": 0.3, "optB88-vdW": 0.51, "RPBE": 0.48, "range": "0.21 eV, 50% of their mean size (0.21 eV without RPBE)"}, "reaction_energy_eV": {"rev-vdW-DF2": -0.54, "r²SCAN+rVV10": -0.62, "optB88-vdW": -0.45, "RPBE": -0.44, "range": "0.18 eV, 35% of their mean size (0.17 eV without RPBE)", "signs": "agree"}, "rates": {"about": "By transition-state theory, at kT/h over the highest in free energy of the top and the two sides, with no tunnelling, diffusion or count of equivalent paths. Where two fragments meet, a constant is per site, and is to be multiplied by both coverages. The adsorbate's atoms vibrate harmonically on a rigid slab, with imaginary modes and those under 50 cm⁻¹ raised to that, which understates the entropy of what is loosely bound.", "°C": [200, 300, 400], "forward": {"rev-vdW-DF2_zero_point_change_to_the_top_eV": -0.12, "rev-vdW-DF2_prefactor_over_the_top_at_300_°C_per_s": "4.0e+12", "log10_rate_constant_per_s": {"rev-vdW-DF2": [9.7, 10.3, 10.7], "r²SCAN+rVV10": [10.6, 11.0, 11.3], "optB88-vdW": [8.5, 9.2, 9.8], "RPBE": [8.8, 9.5, 10.0], "range": [2.1, 1.8, 1.5], "range_without_RPBE": [2.1, 1.8, 1.5]}}, "backward": {"rev-vdW-DF2_zero_point_change_to_the_top_eV": 0.0, "rev-vdW-DF2_prefactor_over_the_top_at_300_°C_per_s": "3.6e+12", "log10_rate_constant_per_s": {"rev-vdW-DF2": [2.6, 4.4, 5.6], "r²SCAN+rVV10": [2.7, 4.5, 5.7], "optB88-vdW": [2.4, 4.1, 5.4], "RPBE": [2.8, 4.5, 5.7], "range": [0.4, 0.4, 0.3], "range_without_RPBE": [0.3, 0.4, 0.3]}}}, "in_rev-vdW-DF2": {"apart": {"N(CH3)2*": "N to 1 Al and 1 Ir", "CH3NCH2*": "C to 1 Ir; N to 1 Al and 1 Ir", "H*": "H to 1 Ir"}, "along_the_path": {"before": {"eV_against_the_top_on_the_structures_mesh": -0.44, "parting_C1–H4_Å": 1.11, "bonded": "N to 1 Al and 1 Ir"}, "top": {"eV_against_the_top_on_the_structures_mesh": 0.0, "parting_C1–H4_Å": 1.42, "bonded": "C to 1 Ir; H to 1 Ir; N to 1 Al and 1 Ir"}, "after": {"eV_against_the_top_on_the_structures_mesh": -0.51, "parting_C1–H4_Å": 2.24, "bonded": "C to 1 Ir; H to 1 Al and 1 Ir; N to 1 Al and 1 Ir"}}, "at_the_top": {"bonds_to_the_slab_Å": {"C1–Ir(s)": [2.33], "H4–Ir(s)": [1.66], "N5–Al(s)": [1.95], "N5–Ir(s)": [2.21]}, "own_bonds_Å": {"C1–H2": 1.11, "C1–H3": 1.1, "C1–N5": 1.47, "N5–C6": 1.47, "C6–H7": 1.1, "C6–H8": 1.1, "C6–H9": 1.1}, "bader_charge_e": -0.61, "bader_charges_e": {"C1": 0.19, "H2": 0.03, "H3": 0.03, "H4": 0.02, "N5": -1.21, "C6": 0.31, "H7": -0.0, "H8": 0.01, "H9": 0.01}, "work_function_eV": {"clean": 5.22, "with_it": 4.44}, "d_band_centre_of_the_bonded_atoms_when_clean_eV": -1.69, "largest_move_of_a_slab_atom_Å": 0.17, "wavenumbers_cm-1": "686i 134 170 196 228 304 380 397 446 669 854 911 1041 1097 1131 1167 1237 1388 1410 1426 1437 1989 2860 2898 2961 2966 2980", "structure_Å": "C1 0.00 0.00 1.97; H2 -0.48 0.61 2.76; H3 0.20 -0.99 2.40; H4 -1.31 0.03 1.43; N5 1.22 0.67 1.51; C6 1.98 1.18 2.66; H7 2.98 1.52 2.33; H8 2.14 0.37 3.40; H9 1.46 2.02 3.13; Ir(s) -0.92 -0.31 -0.14; Al(s) 1.90 -0.43 0.04; Ir(s) 0.75 2.06 -0.15"}}, "run_times": ["a search for a fragment's poses with the learned potential PET-MAD (73 atoms): 408 s on 16 vCPUs (AMD EPYC).", "a search for a step's saddles with the learned potential PET-MAD (73 atoms): 454 s on 16 vCPUs (Intel Xeon).", "rev-vdW-DF2 search for a saddle and its ends in our DFT code, with the learned potential PET-MAD choosing the steps (73 atoms): 209 s on 16 vCPUs (Intel Xeon).", "rev-vdW-DF2 relaxation of a slab in our DFT code (64 atoms): 18 s on 16 vCPUs (AMD EPYC).", "rev-vdW-DF2 single point on a slab in our DFT code, with a search for lower electronic states, 3 runs (64 to 73 atoms): 18 to 243 s each on 16 vCPUs (AMD EPYC).", "r²SCAN+rVV10 single point on a slab in our DFT code, with a search for lower electronic states, 2 runs (64 to 73 atoms): 67 to 237 s each on 16 vCPUs (AMD EPYC).", "optB88-vdW single point on a slab in our DFT code, with a search for lower electronic states, 2 runs (64 to 73 atoms): 24 to 37 s each on 16 vCPUs (AMD EPYC).", "RPBE single point on a slab in our DFT code, with a search for lower electronic states, 2 runs (64 to 73 atoms): 18 to 58 s each on 16 vCPUs (AMD EPYC).", "searches for saddles and their ends with a learned potential, and not DFT (73 atoms): 18 s on one shared H100.", "rev-vdW-DF2 force constants of an adsorbate by finite differences in our DFT code, 2 runs (73 atoms): 377 to 1,247 s each on 16 vCPUs (Intel Xeon)."]}